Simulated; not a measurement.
{"material": "amorphous Al₈₀Hf₂₀ oxynitride with 50% N", "nominal_atomic_percent": {"Al": 35.09, "Hf": 8.77, "N": 28.07, "O": 28.07}, "how_its_cells_were_made": "The learned potential PET-MAD-S 1.6 cooled 6 melts of about 99 atoms (starting temperature 4000 to 4400 K) at 88 to 280 K/ps, with its pressure corrected to DFT's, to 45% of their starting temperature, and then to 300 K in a few ps. VASP, in r²SCAN+rVV10 without spin, then relaxed each glass's atoms and volume at 0 K. Springs kept the hot anions from pairing. So fast a quench leaves more disorder than a real glass has, and the composition may really crystallise or unmix.", "cell": "Number 5 of 6. One cell's values scatter about the glass's.", "atoms_in_the_cell": {"Al": 34, "Hf": 9, "N": 28, "O": 27}, "structure": {"method": "A learned potential's quench, last relaxed in r²SCAN+rVV10 by our DFT code.", "cubic_cell_side_angstrom": 10.247, "positions_angstrom": {"Al": [[2.94, 8.03, 4.94], [6.94, 5.36, 3.28], [7.75, 3.07, 5.32], [4.54, 5.53, 5.72], [0.61, 9.97, 5.83], [3.88, 2.64, 6.88], [1.27, 1.1, 1.35], [0.8, 2.66, 6.5], [7.68, 4.42, 0.43], [1.27, 6.58, 2.35], [6.16, 6.69, 0.14], [9.91, 8.02, 3.99], [8.54, 0.85, 7.1], [4.43, 1.02, 1.56], [0.1, 1.34, 3.88], [1.05, 9.14, 10.21], [5.68, 7.74, 7.54], [8.02, 9.68, 4.54], [5.64, 4.17, 8.12], [8.98, 7.44, 0.82], [8.47, 3.84, 7.69], [4.79, 3.27, 3.77], [3.14, 8.66, 2.32], [9.32, 4.23, 3.36], [6.26, 1.3, 9.28], [4.37, 5.77, 2.57], [4.33, 9.16, 9.67], [4.87, 3.69, 0.54], [2.63, 1.88, 4.24], [9.48, 1.89, 9.95], [2.31, 1.65, 9.25], [2.35, 4.55, 7.53], [1.19, 5.66, 5.0], [3.41, 9.9, 7.07]], "Hf": [[1.96, 3.83, 1.58], [7.47, 1.86, 2.33], [5.41, 0.15, 4.92], [6.14, 8.56, 2.36], [3.02, 6.42, 9.86], [8.09, 6.58, 5.9], [0.59, 7.79, 7.5], [0.06, 5.01, 9.5], [8.07, 9.13, 9.01]], "N": [[1.59, 5.98, 8.37], [7.21, 0.41, 5.89], [10.22, 6.99, 5.63], [1.27, 1.36, 5.34], [6.0, 6.41, 2.04], [9.73, 9.61, 7.26], [9.89, 8.16, 9.64], [6.85, 0.06, 3.18], [1.41, 2.12, 2.82], [8.11, 1.0, 8.95], [9.83, 9.86, 4.24], [3.09, 6.84, 1.8], [7.81, 4.03, 2.18], [7.32, 8.21, 0.57], [8.14, 4.89, 4.68], [9.21, 2.55, 6.66], [4.15, 4.53, 7.17], [4.07, 3.95, 2.21], [2.19, 2.67, 7.77], [7.86, 7.83, 4.29], [0.7, 3.14, 0.08], [5.86, 2.01, 0.82], [0.82, 4.98, 3.28], [6.11, 4.81, 9.83], [4.3, 8.75, 3.88], [4.85, 7.34, 9.2], [2.05, 8.88, 6.37], [4.5, 9.46, 1.25]], "O": [[4.79, 8.93, 6.6], [6.91, 3.82, 6.91], [9.11, 5.45, 7.76], [8.98, 2.47, 3.92], [3.37, 0.25, 8.72], [1.18, 5.72, 0.75], [9.18, 1.33, 1.39], [4.17, 1.37, 3.34], [2.96, 1.71, 0.7], [1.22, 4.34, 6.12], [1.65, 9.6, 1.6], [5.27, 5.09, 4.14], [9.9, 7.42, 2.29], [1.62, 7.87, 3.69], [3.99, 1.03, 6.1], [2.45, 8.36, 9.54], [5.91, 9.83, 9.03], [5.19, 2.41, 8.34], [5.89, 6.46, 6.33], [8.74, 5.79, 0.32], [3.35, 4.38, 10.07], [2.98, 6.26, 5.22], [3.54, 3.2, 5.02], [0.81, 0.66, 9.83], [6.35, 2.57, 4.24], [8.59, 3.49, 9.45], [7.45, 7.82, 7.65]]}}, "density": {"method": "The volume that VASP's r²SCAN+rVV10 gave after the learned potential's quench.", "known_error": "It was 4% from the measured density (root mean square) in 45 oxide glasses and dense films.", "g_per_cm3": 5.17}, "thermal_conductivity": {"method": "Calculated by the harmonic theory of Allen and Feldman, in r²SCAN+rVV10 without spin, by our plane-wave PAW DFT code. That relaxed the cell's atoms again at its volume, to 0.003 eV/Å, and found its force constants by perturbation theory, at 500 eV and Γ. They were interpolated to 4×4×4 wavevectors, with the long-ranged forces of the Born charges. A mode's diffusivity sums its couplings to the others by the heat flux, and we gave that sum's delta function a Gaussian's standard deviation of 1.5 meV, which is four spacings of the lower half of the modes. The modes have Bose–Einstein statistics, and the structure is frozen at every temperature. Anharmonicity, the long free paths of sound waves, any electrons' heat and a film's interfaces are left out.", "known_error": "It usually reads low, and it failed its check on films. For about 55 bulk oxide glasses at room temperature, it gave a median 0.8 of the measured value, and 0.65 to 1.1 for eight in ten. About a quarter of those were measured as diffusivities, which we multiplied by our own heat capacities. For 19 oxide and nitride films the median was 0.8 too, but that range was 0.5 to 1.6, and it predicted the changes between one laboratory's films no better than assuming none. In–Zn and In–Ga–Zn oxides read 0.45 to 0.75, and no oxide of Hf or Zr could be checked. Other temperatures are nearly unchecked, and the cold values can be much lower still, as Si₃N₄'s was at 100 K.", "cautions": ["Some of these results are doubtful; see the notes after them."], "at_300_k_w_per_m_k": 1.12, "along_x_y_and_z_at_300_k_w_per_m_k": [1.14, 1.1, 1.11], "by_temperature_w_per_m_k": {"100 K": 0.41, "150 K": 0.657, "200 K": 0.855, "250 K": 1.0, "300 K": 1.12, "400 K": 1.26, "500 K": 1.35, "600 K": 1.4}, "notes_on_the_results": {"cautions": ["In this cell, some interpolated modes away from Γ are imaginary, and are left out."]}}, "dielectric_response": {"method": "Perturbation theory in r²SCAN+rVV10 by our DFT code, on a shifted 2×2×2 mesh, with the ions' part from the harmonic modes at Γ. One soft mode can dominate that part in a cell.", "known_error": "These weren't themselves checked against measurements. In 356 oxide cells both constants were a median 2% above those of a method in VASP, whose static constant erred by about 25% against measured oxides. That one was 1.6 to 1.8 times too high for five of nine films with much La or Zr, and only 0.4 to 0.6 of the four highest measured constants, those of Nb₂O₅, SrTa₂O₆, LaLuO₃ and a bismuth borate.", "electronic_dielectric_constant": 4.36, "static_dielectric_constant": 18.3, "mean_born_charges_e": {"Al": 2.77, "Hf": 4.59, "N": -2.68, "O": -2.25}}, "notes_on_the_results": {"remarks": ["1 of the 6 melts showed Bragg peaks at first, and ended amorphous only when cooled again, faster."]}, "run_times": ["r²SCAN+rVV10 relaxation, perturbation theory with a field and Allen–Feldman sums in our DFT code (98 atoms): 423 s on 16 vCPUs (AMD EPYC)."]}